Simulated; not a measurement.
{"formula": "Fr2NaEuBr6", "space_group": "Fm-3m", "property": "orbital make-up of the electronic states", "method": {"name": "r²SCAN+rVV10, with Löwdin's projections of the states", "program": "our DFT code", "known_error": "In our tests on 61 crystals, our DFT code and VASP agreed within 0.05 eV on a centre and 1 point on a share nine times in ten, but another choice of orbitals often changes a share by 10 to 60% of itself, and typically moves a centre by 0.1 eV, or by 0.3 for an early metal's d and 0.7 for a metal's p."}, "notes": ["Our DFT code projects the states on free atoms' orbitals, made orthogonal by Löwdin's method, and our own script averages over energy, so counts and shares are approximate.", "A shell's centre is the mean energy of the middle 80% of its filled states, over all its element's atoms, and its marks are the means around their 10% and 90% points. Its count includes its share of the bonds, so a formally empty shell has one too.", "Energies are from the valence-band top, and states are counted down to −12 eV, or −17 for Eu 5d and Br 4p. A shell may have gaps between its marks, so its centre is a mean and needn't be a level. Weight in a distant band can pull a mark far out, and the centre too.", "The shares of the highest filled and the lowest empty state are means over any states that are degenerate with them. Those within 0.3 eV can differ, since a flatter band nearby can outweigh that state.", "The rest of the states lies in shells that aren't named, such as most elements' outer s, or in no orbital, as between the atoms. Most metals' empty p shells aren't projected on, so their neighbours' counts and shares take in part of that weight.", "The d shell of Eu is wide enough to take in part of the neighbours' states, so its weight in the filled states can be too high.", "These states are calculated without spin–orbit coupling, which would split Br 4p and Eu 4f.", "The remaining notes are on the crystal's structure and ground state.", "Nearly all the compounds of Fr from which the hull is built are copies of like elements' compounds, so a missing competing phase is likelier than usual.", "r²SCAN puts Eu's filled 4f levels too high, which narrows the gap of a compound of divalent Eu or closes it, and its volume can be 5% too small. It also binds trivalent Eu too weakly, by about 0.6 eV for each Eu atom beyond its usual error, in our test against measurement.", "Beside the open 4f shell of trivalent Ce, Eu or Yb, the gap in r²SCAN+rVV10 usually opens at the 4f levels, and was 4 to 8 times too narrow in our tests on five oxides.", "r²SCAN+rVV10 can choose the wrong magnetic order, or give one to a crystal that really has none."], "caution": "The crystal's structure or ground state is in some doubt; see the notes after the results.", "structure": {"cell": {"a": 11.348}, "sites": [["Fr", "8c", 0.25, 0.25, 0.25], ["Na", "4a", 0, 0, 0], ["Eu", "4b", 0.5, 0.5, 0.5], ["Br", "24e", 0.2509, 0, 0]], "relaxed_in": "r²SCAN+rVV10", "starting_structure": "a guess, made by putting other elements into another crystal's structure, with its cell estimated from like compounds, by learned potentials and a fit to DFT's volumes"}, "values": {"filled_shells": {"Eu 5d": {"electrons_per_atom": 1.8, "centre_eV": null, "lower_mark_eV": null, "upper_mark_eV": -1.1}, "Eu 4f": {"electrons_per_atom": 6.3, "centre_eV": -1.02, "lower_mark_eV": -1.5, "upper_mark_eV": -0.4}, "Br 4p": {"electrons_per_atom": 5.5, "centre_eV": -1.02, "lower_mark_eV": -2.0, "upper_mark_eV": -0.2}}, "shares_within_0.3_eV_of_the_valence_band_top_percent": {"Br 4p": 88, "Eu 4f": 11, "the rest": 1}, "shares_within_0.3_eV_of_the_conduction_band_bottom_percent": {"Eu 4f": 70, "Br 4p": 29, "the rest": 1}, "shares_of_the_highest_filled_state_percent": {"Br 4p": 78, "Eu 4f": 20, "the rest": 1}, "shares_of_the_lowest_empty_state_percent": {"Eu 4f": 77, "Br 4p": 21, "the rest": 2}}, "ground_state": {"method": "r²SCAN+rVV10", "program": "our DFT code", "energy_above_hull_meV_per_atom": 0, "magnetic_order": "antiferromagnetic", "kind_of_order_is_decided_in_this_method": false}, "notes_on_the_results": {"notes": ["Part of Eu 5d lies far down, among the s bands, which pull its lower mark down to −13.2 eV, and can pull its centre too, which comes out at −3.50 eV, so neither is given as a value.", "The remaining notes are on the crystal's structure and ground state.", "Its Eu has a moment of about 6 μB, which marks it as trivalent, or nearly so. The real trivalent ion has no moment in its ground state, since its orbital moment, which is left out here, cancels its spin. r²SCAN+rVV10 also puts its one empty majority-spin 4f level at or just above the Fermi level, which closes any real gap or makes it far too narrow.", "The magnetic order is undecided, since the lowest states are too close to rank with confidence. The spins lie 8.0 Å or more apart and hardly couple, so they would be paramagnetic at all but the lowest temperatures.", "A distortion to a lower symmetry strains the crystal by up to 1.3%, which is averaged out in the structure that is given."]}, "run_times": {"this_property": ["Our DFT code, r²SCAN+rVV10 single point with density of states (20 atoms, 5×5×5 k-mesh, 9×9×9 k-mesh for the density of states, spin-polarised): 5.7 min on 16 vCPUs (Intel Xeon)."]}}